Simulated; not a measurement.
{"formula": "BaCdB2O5", "space_group": "C2", "property": "relaxed structure and formation energy", "method": {"name": "r²SCAN", "program": "dft", "known_error": "On oxides and halides in our tests, it missed measured formation enthalpies by 0.07 eV per atom and volumes by 1% on average. Its competing phases and elements may have used any of our builds. Put on one zero, their energies agreed within 0.13 meV per atom in nine of ten, but about one magnetic run in fifty ended in another state."}, "notes": ["A learned potential took the relaxation's first steps, and DFT finished it. No distortion of lower symmetry was looked for, except any that an order of spins or orbitals brings, so the crystal may be unstable against one.", "The hull is built from a list of measured and predicted phases of these elements, in the same method. Most of those were relaxed by a learned potential and then loosely by DFT, which in a few left the potential's cell as it was.", "A label such as O1 counts that element's sites, in the structure's order.", "The formation energy is relative to bcc Ba, hcp Cd, α-rhombohedral B and O₂ molecules.", "The gap in r²SCAN is typically 20 to 30% too narrow, by our tests."], "caution": "Some of these results are doubtful; see the notes after them.", "structure": {"cell": {"a": 6.665, "b": 9.419, "c": 3.975, "beta": 93.66}, "sites": [["Ba", "2a", 0, 0, 0], ["Cd", "2b", 0, 0.399, 0.5], ["B", "4c", 0.1733, 0.699, 0.3747], ["O", "2b", 0, 0.7627, 0.5], ["O", "4c", 0.2143, 0.2816, 0.8236], ["O", "4c", 0.228, 0.5637, 0.4553]], "relaxed_in": "r²SCAN", "before_relaxation": {"source": "a calculated one, made by putting other elements into a structure from the Materials Project or the Crystallography Open Database and relaxing it with the learned potential PET-OMat", "space_group": "C2", "cell": {"a": 6.639, "b": 9.584, "c": 4.186, "beta": 95.41}, "sites": [["Ba", "2a", 0, 0, 0], ["Cd", "2b", 0, 0.4026, 0.5], ["B", "4c", 0.1721, 0.6982, 0.3742], ["O", "2b", 0, 0.7592, 0.5], ["O", "4c", 0.2196, 0.283, 0.8132], ["O", "4c", 0.2312, 0.5635, 0.4406]]}}, "values": {"formation_energy_eV_per_atom": -2.514, "energy_above_hull_meV_per_atom": 26, "cohesive_energy_eV_per_atom": 5.81, "band_gap_eV": 3.38, "gap_is_direct": false, "least_direct_gap_eV": 3.74, "density_g_per_cm3": 4.69, "volume_Å3_per_atom": 13.83, "magnetic_order": "none", "dimensions_of_bonding": 3, "is_polar": true, "nearest_neighbours_Å": {"B–O": 1.36, "Cd–O": 2.16, "Ba–O": 2.71}, "neighbours": {"Ba": "10 O at 2.71 to 3.11 Å", "Cd": "4 O (2 at 2.16 and 2 at 2.19 Å) [CdO₄, with angles of 89, 90, 119 and 139°]", "B": "3 O (2 at 1.36 and 1 at 1.42 Å)", "O1": "2 B at 1.42 Å (130° apart) and 2 Ba at 2.99 Å", "O2": "1 B at 1.36 Å, 1 Cd at 2.16 Å (B–O–Cd 108°) and 2 Ba at 2.86 and 3.11 Å", "O3": "1 B at 1.36 Å, 1 Cd at 2.19 Å (B–O–Cd 120°) and 2 Ba at 2.71 and 2.80 Å"}, "shortest_distances_of_other_pairs_Å": {"Ba–B": 3.3, "Ba–Cd": 3.89, "Ba–Ba": 3.97, "Cd–Cd": 3.97}, "lowest_mixture_of_other_formulas": [{"formula": "Ba2Cd(BO3)2", "space_group": "C2/m", "share_of_atoms": 0.407, "formation_energy_eV_per_atom": -2.694, "structure_is_from": "the Materials Project"}, {"formula": "Ba2CdB6O12", "space_group": "R-3", "share_of_atoms": 0.389, "formation_energy_eV_per_atom": -2.702, "structure_is_from": "the Materials Project"}, {"formula": "Cd3(BO3)2", "space_group": "Pnnm", "share_of_atoms": 0.204, "formation_energy_eV_per_atom": -1.921, "structure_is_from": "the Materials Project"}], "energy_above_that_mixture_meV_per_atom": 26}, "notes_on_the_results": {"notes": ["Through its 10 O, Ba shares faces with 2 Ba, edges with 2 Cd and 4 B, and corners with 4 Ba, 4 Cd and 4 B. Through its 4 O, Cd shares edges with 2 Ba, and corners with 4 Ba and 4 B. Through its 3 O, B shares edges with 2 Ba, and corners with 2 Ba, 2 Cd and 1 B (B–O–B 130°).", "Another structure of this formula, one built by analogy with a form of SrCdB₂O₅, in space group C2/c, lies 24 meV per atom below the crystal. That structure has a formation energy of −2.538 eV per atom and 12.8 Å³ per atom, and is listed with 36 atoms in its primitive cell. On its own mesh of k-points, that structure's gap is 4.0 eV in r²SCAN.", "No moments survive from a start with parallel spins.", "The band gap is indirect, from a point near k = (0.33, 0, −0.48) to Γ. The least direct gap lies at Γ. Here k is in the reciprocal axes of the conventional cell."]}, "run_times": {"relaxation_and_ground_state": ["The learned potential PET-MAD, first guess at the structure, which DFT may not use (9 atoms): 15 s on 4 vCPUs (Intel Xeon).", "r²SCAN single point, 2 runs (9 atoms): 14 s (72 k-points, spin-polarised) and 25 s (336 k-points) on 4 vCPUs (Intel Xeon 6975P-C).", "r²SCAN relaxation (9 atoms, 72 k-points, 6 steps): 18 s on 4 vCPUs (Intel Xeon Platinum 8488C).", "r²SCAN single point with band energies, 2 runs (9 atoms, 72 k-points): 5 s (bands at 15 k-points) and 17 s (bands at 175 k-points) on 4 vCPUs (AMD EPYC).", "Together these used 6.3 vCPU-minutes."]}}